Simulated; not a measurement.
{"formula": "Bi3SnO7", "space_group": "C222_1", "property": "a calculation that gave no result", "of": {"calculation": "the dielectric response"}, "method": {"name": "the dielectric response, for the crystal as relaxed in r²SCAN", "program": "dft"}, "notes": ["Perturbation theory here doesn't take r²SCAN with spin. So this calculation moves atoms for the vibrations and the Born charges, and takes the electronic permittivity from HSE06, or failing that from PBEsol. It also repeats the whole in PBEsol, for comparison. But where the gap on the k-mesh is under 0.3 eV, it first relaxes the crystal again, with a U or in PBEsol, and in PBEsol perturbation theory gives everything.", "The remaining notes are on the crystal's structure and ground state.", "r²SCAN can choose the wrong magnetic order, or give one to a crystal that really has none."], "caution": "The crystal's structure or ground state is in some doubt; see the notes after the results.", "structure": {"cell": {"a": 7.804, "b": 10.764, "c": 7.667}, "sites": [["Bi", "4a", 0.0431, 0, 0], ["Bi", "8c", 0.2349, 0.2626, 0.7617], ["Sn", "4a", 0.5036, 0, 0], ["O", "4b", 0, 0.1378, 0.25], ["O", "4b", 0, 0.5693, 0.25], ["O", "4b", 0, 0.8548, 0.25], ["O", "8c", 0.1804, 0.3633, 0.0435], ["O", "8c", 0.2105, 0.3835, 0.4583]], "relaxed_in": "r²SCAN", "starting_structure": "a calculated one from the Alexandria database"}, "ground_state": {"method": "r²SCAN", "program": "dft", "energy_above_hull_meV_per_atom": 67, "magnetic_order": "antiferromagnetic"}, "notes_on_the_results": {"notes": ["In r²SCAN the gap is under 0.3 eV, so the crystal was relaxed again in PBEsol. Its cell is then 0.8% smaller, and its gap on the k-mesh is 0.07 eV. The response to a field would need more k-points than we allow for this cell.", "The remaining notes are on the crystal's structure and ground state.", "The ground state's band edges weren't searched for again with spin–orbit coupling, so its gap with that may be too wide.", "In r²SCAN, a gap as narrow as this crystal's is often half the real one, or less.", "By the formula's charges, its Bi has a partly filled s shell, so in the real crystal those ions may split into two valences, and have no moments. In our tests the lowest forms of BaBiO₃, SrBiO₃ and BiO₂ had two Bi sites and no moments."]}, "run_times": {"this_calculation": ["PBEsol single point (44 atoms, 3×3×3 k-mesh, spin-polarised): 77 s on 4 vCPUs (Intel Xeon Platinum 8488C).", "PBEsol single point (44 atoms, 150 k-points, spin-polarised): 5 s on one H100 GPU.", "PBEsol relaxation (44 atoms, 36 k-points, spin-polarised, 6 steps): 43 s on 16 vCPUs (AMD EPYC).", "PBEsol relaxation (44 atoms, 72 k-points, spin-polarised, 2 steps): 5 s on one H100 GPU.", "PBEsol single point with band energies, 2 runs (44 atoms, 150 k-points, spin-polarised): 1.8 min (bands at 69 k-points) and 3.4 min (bands at 103 k-points) on 16 vCPUs.", "PBEsol DFPT Γ-point phonons, permittivity and Born charges with their ground state (44 atoms, 72 k-points, 1,440-point k-mesh for the field's response in a reduced basis, spin-polarised): 6.9 h on 32 vCPUs (Intel Xeon).", "PBEsol DFPT permittivity and Born charges with their ground state (44 atoms, 240 k-points, spin-polarised): 4.9 h on 32 vCPUs (Intel Xeon).", "Together these used 380 vCPU-hours and 10 s of an H100."]}}